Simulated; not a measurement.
{"property": "hyperfine couplings of a paramagnetic defect, as ESR and ENDOR would see them", "host": "rock-salt MgO", "formula": "MgO", "defect": "Co on a site of Mg", "symbol": "Co_Mg", "charge": 2, "spin_S": "1/2", "method": "Every coupling is calculated by DFT, and not measured, in the plane-wave PAW program VASP 6.6.1 (a patched build), with the tensors as in Szász, Hornos, Marsman and Gali (Phys. Rev. B 88, 075202). Each is under its method's name: the screened hybrid HSE06; DD-PBE0, an unscreened hybrid with a share of 1/ε∞ = 0.333 of exact exchange (with ε∞ from r²SCAN in our DFT code); the meta-GGA r²SCAN; or the GGA PBEsol. With less exact exchange a trapped carrier tends to spread further. The cell has 160 sites, on r²SCAN's lattice from our DFT code, with the Γ point alone, a cutoff of 405 eV and the PAW files Co_pv, Mg_pv and O. The starting structure and the spin came from an earlier search over sites, shapes and spins, in r²SCAN and HSE06 in our DFT code. HSE06 relaxed it at that spin, aiming at forces under 0.05 eV/Å. Each method was then made self-consistent at that one structure and spin, from HSE06's orbitals. The contact term includes VASP's perturbative term for the core's polarisation at Co and O, which VASP finds with a GGA's potential in every method. It leaves out the frozen core's polarisation at Mg. The calculation is scalar-relativistic, with no spin–orbit coupling, and so has no g shift and no orbital term. It has no vibrations either. Nuclear spins, moments and abundances are from EasySpin's table, after Stone (IAEA INDC(NDS)-0658 and 0650).", "lab_check": "For transition-metal guests' own nuclei, the method missed its check against 28 measured couplings: HSE06's median error in a coupling's size was 39%, with 8 within 30%. DD-PBE0's was 39%, r²SCAN's 51% and PBEsol's 48%. Even the 16 d³ and d⁵ ions of V to Fe, which have little orbital moment, were all too small in size in HSE06, by 30 to 57%. The 5 d⁷ and d⁸ ions of Co, Ni and Cu, whose orbital term is left out, were all too large, by 15 to 216%. For nuclei other than transition-metal guests' own, the method passed its check against 73 measured couplings of 45 centres: HSE06's median error in a coupling's size was 7%, with 65 within 30%. DD-PBE0's was 7%, r²SCAN's 10% and PBEsol's 19%. HSE06's median error in 16 measured quadrupole couplings' sizes was 8%, and 58 of 71 centres had the point group of their source's model. Signs weren't checked, and many of the measured values were read from abstracts or from others' tables. Another 8 measured centres have no finished calculation.", "known_error": "In tests in HSE06 on a few centres, the largest coupling of the atom with the most spin changed by up to 7% in a cell twice as large (5 centres, in SiC, AlN, Si₃N₄ and HfO₂), by up to 3% with a higher cutoff and finer grids (9 centres), and by under 1% when relaxed further (10). In the first two of those tests, weaker couplings changed by up to 11% and 6%. All of those were at the Γ point. For five more centres in smaller cells of InGaZnO₄, In₂O₃ and ZnO, three of them at a mean-value point, the higher cutoff and finer grids changed none by over 4%. In narrower gaps the spin reaches further, and the errors are larger: for Se⁺ in Si, in PBEsol, 512 sites on a mesh changed the nearest Si's coupling by about 20%, and a weaker one by over a factor of two. Each PAW file was tested on a few small radicals or free ions, against all-electron X2C in PySCF in the same functional, with the coupling's operator by our own code. Each isotope below has VASP's error in a for the worst test with s-like spin, and for the worst with pure p or d spin, whose a comes from polarisation alone, where there was such a test. Those errors are percentages of the all-electron HSE06 value, and a positive one lies on the side away from zero. With p or d spin, much of r²SCAN's and PBEsol's difference from HSE06 in a is this error in the core's treatment, so b and the atoms' spins compare the functionals more fairly. The field gradients weren't tested in that way. Quadrupole couplings of B, Zn, Ga, Ge and In may be somewhat off. Searching 47 defects again, with three times the random moves, found a state that was over 0.1 eV lower at 5 of their 154 stable charges (3%), all in oxides.", "definitions": "Couplings are for H = S·A·I, with the state's whole spin S, and include the sign of the isotope's magnetic moment. The isotropic part a is the contact term. The axial part b is half of the dipolar principal value of largest size, so an axial tensor has a + 2b along its axis and a − b across it. At g = 2, 28.0 MHz splits a line by 1 mT. Vzz is the electric field gradient's principal value of largest size, and η is |Vxx − Vyy|/|Vzz|. In the methods other than HSE06, b and Vzz are from the principal values whose axes lie nearest to HSE06's. An atom's spin is the net spin, in electrons, of all the space that is nearer to it than to any other atom, so a vacancy's is shared among its neighbours. The parts by angular momentum are those within its PAW sphere, which misses much of a diffuse orbital and can take in some of a neighbour's. Places are in Å from the defect's middle. They and the axes are in the Cartesian frame of the primitive cell below. A small v is a vacancy.", "notes": ["In PBEsol the spin has clearly less symmetry than the point group given, so the values there are means over unlike nuclei or directions.", "In PBEsol the spin on its main atom has another shape than in HSE06, so the electronic state there is probably another one.", "Spin lies in the d shell of Co. Except in high-spin d⁵ and octahedral d³, the missing orbital term can change its couplings by up to a factor of three, or even their sign."], "structure_in_HSE06": {"in_words": "One Co lies on a 6-fold site of Mg, with 6 O at 1.92 Å.", "atoms_as_element_x_y_z_spin": ["Co 0.00 0.00 0.00 1.19", "O 0.00 0.00 -1.92 -0.03", "O 0.00 0.00 1.92 -0.03", "O 1.92 0.00 0.00 -0.03", "O -1.92 0.00 0.00 -0.03", "O 0.00 -1.92 0.00 -0.03", "O 0.00 1.92 0.00 -0.03"]}, "spin_on_all_atoms_by_element": {"HSE06": {"Co": 1.19, "Mg": 0.01, "O": -0.2}, "DD-PBE0": {"Co": 1.32, "Mg": 0.01, "O": -0.33}, "r²SCAN": {"Co": 0.96, "Mg": 0.01, "O": 0.03}, "PBEsol": {"Co": 0.81, "Mg": 0.01, "O": 0.18}}, "isotopes": {"⁵⁹Co": {"I": "7/2", "γ/2π_MHz/T": 10.077, "Q_barn": 0.42, "natural_abundance_percent": 100.0, "tests_on_radicals": {"with pure d spin": {"all_electron_a_in_HSE06_MHz": -307, "VASP's_error_percent": {"HSE06": 6, "r²SCAN": 34, "PBEsol": 7}}}}, "¹⁷O": {"I": "5/2", "γ/2π_MHz/T": -5.774, "Q_barn": -0.0256, "natural_abundance_percent": 0.038, "tests_on_radicals": {"with s-like spin": {"all_electron_a_in_HSE06_MHz": -275, "VASP's_error_percent": {"HSE06": 3, "r²SCAN": 15, "PBEsol": 6}}, "with pure p spin": {"all_electron_a_in_HSE06_MHz": -58.8, "VASP's_error_percent": {"HSE06": 5, "r²SCAN": 69, "PBEsol": 19}}, "VASP's_error_in_b_in_HSE06_percent": 2}}, "²⁵Mg": {"I": "5/2", "γ/2π_MHz/T": -2.608, "Q_barn": 0.199, "natural_abundance_percent": 10.0, "tests_on_radicals": {"with s-like spin": {"all_electron_a_in_HSE06_MHz": -177, "VASP's_error_percent": {"HSE06": 0, "r²SCAN": -6, "PBEsol": 0}}, "VASP's_error_in_b_in_HSE06_percent": 1}}}, "about_the_shells": "No symmetry was imposed on the runs. The approximate point group has those of the crystal's operations that keep the nearby atoms within 0.07 Å (0.2 Å in a flexible network, if its bonds match), and the main spins and their couplings within 15%, in HSE06 or on a mesh if one was run. Spins and tensors are averaged over it, since the supercell and its k-point often have less symmetry than the defect. Where they split like nuclei by more than that, the group found is too low. A shell is the nuclei of one element that lie about as far from the defect's middle and whose principal values match within about 5% of the largest, by symmetry or by chance. Its values are their mean, and its place, neighbours and axis are those of one of them. Only the defect's own atoms, those with the most spin and the most strongly coupled are given, and none that lies nearly as close to the defect's image in the next cell. The values are for one frozen structure, whose spin can be gathered on fewer atoms than ESR finds. A real centre that hops or tunnels between like distortions shows their average, and one on another of the host's sites may differ.", "approximate_point_group": "D3d", "shells": [{"nucleus": "⁵⁹Co", "count": 1, "role": "the defect's own and the one with the most spin in HSE06", "place_Å": "0.00 0.00 0.00", "neighbours": "6 O at 1.92 Å", "spin_on_each_atom": {"HSE06": 1.187, "DD-PBE0": 1.317, "r²SCAN": 0.958, "PBEsol": 0.805}, "spin_in_its_sphere_in_HSE06": {"s": 0.009, "p": 0.02, "d": 1.157}, "isotropic_a_MHz": {"HSE06": -99.7, "DD-PBE0": -84.2, "r²SCAN": -98.1, "PBEsol": -108}, "core's_part_of_a_in_HSE06_MHz": -312, "axial_b_MHz": {"HSE06": 138, "DD-PBE0": 132, "r²SCAN": 104, "PBEsol": -50.6}, "principal_values_in_HSE06_MHz": [-238, -238, 177], "axis_of_b_in_HSE06": "0.58 0.58 0.58", "quadrupole_coupling_eQVzz/h_MHz": {"HSE06": 149, "DD-PBE0": 148, "r²SCAN": 131, "PBEsol": -46.2}, "η_in_HSE06": 0.0}, {"nucleus": "¹⁷O", "count": 6, "place_Å": "1.92 0.00 0.00", "from_the_nearest_atom_with_the_most_spin_Å": 1.92, "neighbours": "1 Co at 1.92 Å and 5 Mg at 2.13 to 2.36 Å", "spin_on_each_atom": {"HSE06": -0.03, "DD-PBE0": -0.051, "r²SCAN": 0.002, "PBEsol": 0.019}, "spin_in_its_sphere_in_HSE06": {"p": -0.027}, "isotropic_a_MHz": {"HSE06": -2.36, "DD-PBE0": -1.9, "r²SCAN": -1.67, "PBEsol": -1.88}, "core's_part_of_a_in_HSE06_MHz": -4.29, "axial_b_MHz": {"HSE06": 9.04, "DD-PBE0": 11.6, "r²SCAN": 5.93, "PBEsol": 4.67}, "principal_values_in_HSE06_MHz": [-17.1, 15.7, -5.69], "axis_of_b_in_HSE06": "1.00 -0.05 -0.05", "quadrupole_coupling_eQVzz/h_MHz": {"HSE06": -6.52, "DD-PBE0": -6.65, "r²SCAN": -6.12, "PBEsol": -5.78}, "η_in_HSE06": 0.12}, {"nucleus": "¹⁷O", "count": 2, "place_Å": "-2.09 -2.09 -2.09", "from_the_nearest_atom_with_the_most_spin_Å": 3.62, "neighbours": "6 Mg at 2.09 to 2.12 Å", "spin_on_each_atom": {"HSE06": 0.003, "DD-PBE0": 0.002, "r²SCAN": 0.008, "PBEsol": 0.003}, "spin_in_its_sphere_in_HSE06": {"p": 0.002}, "isotropic_a_MHz": {"HSE06": -1.44, "DD-PBE0": -1.26, "r²SCAN": -2.36, "PBEsol": -0.15}, "core's_part_of_a_in_HSE06_MHz": 0.36, "axial_b_MHz": {"HSE06": -0.68, "DD-PBE0": -0.52, "r²SCAN": -1.52, "PBEsol": -0.31}, "principal_values_in_HSE06_MHz": [-2.79, -0.76, -0.76], "axis_of_b_in_HSE06": "0.58 0.58 0.58", "quadrupole_coupling_eQVzz/h_MHz": {"HSE06": -0.09, "DD-PBE0": -0.07, "r²SCAN": -0.2, "PBEsol": 0.0}}, {"nucleus": "²⁵Mg", "count": 12, "place_Å": "2.12 0.00 -2.12", "from_the_nearest_atom_with_the_most_spin_Å": 2.99, "neighbours": "6 O at 2.07 to 2.13 Å", "spin_on_each_atom": {"HSE06": 0.001, "DD-PBE0": 0.001, "r²SCAN": 0.001, "PBEsol": 0.001}, "isotropic_a_MHz": {"HSE06": -0.62, "DD-PBE0": -0.69, "r²SCAN": -0.44, "PBEsol": -0.37}, "axial_b_MHz": {"HSE06": -0.24, "DD-PBE0": -0.25, "r²SCAN": -0.23, "PBEsol": -0.23}, "principal_values_in_HSE06_MHz": [-1.1, -0.4, -0.36], "axis_of_b_in_HSE06": "0.71 0.00 -0.71", "quadrupole_coupling_eQVzz/h_MHz": {"HSE06": 2.0, "DD-PBE0": 2.01, "r²SCAN": 1.86, "PBEsol": 1.76}, "η_in_HSE06": 0.99}, {"nucleus": "¹⁷O", "count": 6, "place_Å": "2.09 -2.09 2.09", "from_the_nearest_atom_with_the_most_spin_Å": 3.62, "neighbours": "6 Mg at 2.09 to 2.12 Å", "spin_on_each_atom": {"HSE06": 0.001, "DD-PBE0": 0.001, "r²SCAN": 0.002, "PBEsol": 0.008}, "spin_in_its_sphere_in_HSE06": {"p": 0.001}, "isotropic_a_MHz": {"HSE06": -0.28, "DD-PBE0": -0.32, "r²SCAN": -0.34, "PBEsol": -0.86}, "core's_part_of_a_in_HSE06_MHz": 0.11, "axial_b_MHz": {"HSE06": -0.28, "DD-PBE0": -0.28, "r²SCAN": -0.4, "PBEsol": -1.19}, "principal_values_in_HSE06_MHz": [-0.84, -0.12, 0.12], "axis_of_b_in_HSE06": "0.66 -0.38 0.66", "quadrupole_coupling_eQVzz/h_MHz": {"HSE06": -0.02, "DD-PBE0": -0.03, "r²SCAN": -0.05, "PBEsol": -0.13}}], "agreement_between_methods": {"about": "Each is against HSE06. The overlap is 1 − Σ|s − s′|/Σ(|s| + |s′|) over all atoms, and is 1 where their spins are the same. The counts and the mean are over the shells above that have a principal value of 5 MHz or more in HSE06, and the mean is of the changes' sizes, in the principal value whose axis lies nearest to that of HSE06's largest.", "DD-PBE0": {"overlap_of_the_atoms'_spins": 0.91, "shells_with_the_same_sign_of_a": "2 of 2", "same_strongest_shell": true, "mean_change_in_the_largest_principal_value_percent": 8}, "r²SCAN": {"overlap_of_the_atoms'_spins": 0.81, "shells_with_the_same_sign_of_a": "2 of 2", "same_strongest_shell": true, "mean_change_in_the_largest_principal_value_percent": 13}, "PBEsol": {"overlap_of_the_atoms'_spins": 0.68, "shells_with_the_same_sign_of_a": "2 of 2", "same_strongest_shell": true, "mean_change_in_the_largest_principal_value_percent": 78}}, "host_crystal": {"space_group": "Fm-3m", "primitive_cell_Å": ["2.1019 -2.1019 0.0000", "-2.1019 0.0000 -2.1019", "2.1019 2.1019 0.0000"], "supercell_matrix": [[1, 4, 5], [-1, -2, 3], [3, -2, -1]], "nearest_image_Å": 12.6}, "run_times": ["a rough start in PBEsol or PBEsol+U, an HSE06 relaxation, and the couplings in HSE06 and then in the three other methods, in VASP (160 atoms): 7,947 s on 16 vCPUs (Intel Xeon)."]}